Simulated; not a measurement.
{"material": "amorphous SiO₂/largely crystalline HfO₂ with an oxide layer of 75% Ag and 25% Be", "family": "dipole layers between amorphous silica and largely crystalline hafnia", "design": {"dopant": "Be", "codopant": "Ag", "share": 75}, "added_cations_1e14_per_cm2": {"Ag": 5.44, "Be": 1.81}, "method": "Learned potentials made this structure. NEP89 quenched the two films, and PET-MAD relaxed them, and then, with every mass set to 25 u, melted the middle of the stack at 5000 K, held it at 3200 K for 4.5 ps, cooled it to 1400 K in 9 ps and then to 100 K, and relaxed it. r²SCAN at 500 eV (PAW, Γ point, dipole correction) then relaxed it for up to 12 steps, towards 0.12 eV/Å. Atoms tagged 0 stayed where the potentials put them, and those tagged 2 moved as one body. The undoped stacks' and crystalline oxides' values were calculated beforehand in the DFT code, with the same PAW files. A threshold shift is the vacuum step of a blank, which is the same stack with a layer of HfO₂, less this stack's.", "check_against_measurements": "This method missed its check: for six elements, differences between mean shifts were 0.32 V off, where 0.25 was allowed and predicting no change gives 0.44. That supports a large change's direction, and not its size. The other quantities are unchecked. No measured shift was compared for Ag. No measured shift was compared for Be.", "limits": "There is no silicon channel, gate metal or fixed charge, and the layer was put at the interface by hand. The potentials have no explicit long-range electrostatics. PET-MAD's energies favour large dipoles more than r²SCAN's do, so it probably exaggerates differences between layers. The slab's free faces can set its gap. The melt's height is fixed by an assumed volume for each oxide, which the added thickness mostly repeats.", "note": "This is one small glass. Its step scatters from glass to glass by 0.6 to 1.2 V, depending on the layer, so only the mean of many is a prediction. A state's shares are as the DFT code divides it among the atoms, and another division would give other shares.", "zero_of_the_shifts": "The blank only adds HfO₂ to HfO₂, which should shift nothing, yet its vacuum step lies 0.26 ± 0.05 V from that of the stack with no layer, for an unknown cause. So the zero of these shifts is unsure by about that much, and those from the blank were mostly more negative than the measured ones.", "threshold_shift_of_all_cells_V": {"mean": -0.872, "standard_error": 0.078, "cells": 122, "mean_from_the_stack_with_no_layer": -0.612}, "r2SCAN": {"vacuum_step_hafnia_less_silica_eV": -1.335, "slab_gap_eV": 2.484, "highest_filled_state_shares": {"O": 0.42, "Si": 0.02, "Hf": 0.01, "Ag": 0.55, "Be": 0.0}, "lowest_empty_state_shares": {"O": 0.45, "Si": 0.01, "Hf": 0.23, "Ag": 0.31, "Be": 0.0}, "threshold_shift_V": -0.361, "largest_force_left_eV_per_angstrom": 0.166, "dopants": {"Ag": {"effective_coordination_number": 3.28, "oxygen_bond_angstrom": 2.31, "share_of_its_oxygens_on_Si": 0.5, "share_of_its_oxygens_on_Hf": 0.5}, "Be": {"effective_coordination_number": 2.87, "oxygen_bond_angstrom": 1.529, "share_of_its_oxygens_on_Si": 0.5, "share_of_its_oxygens_on_Hf": 0.5}}, "Si_O_Si_bridges": 45, "oxygens_on_one_Si": 6, "O_O_bonds": 0}, "structure_from_the_learned_potentials": {"cell_angstrom": [10.5, 10.5, 28.0], "elements": "O O O O O Si Si O O O O O O O Si O O Si O O O Si Si Si Si O O Si O O O Si O Si O O O O O O O Si O O O Si O Si O O Si Si O O Si O Si O O Si Si O O O Si O Si O O Si O Si O O O O Hf Hf O Hf Hf O O O O O O O O Hf O O Hf Hf O Hf O Hf Hf O O O Hf O Hf Hf O Hf O Hf O O O O Hf O Hf Hf O Hf O Hf O Hf O O O O O O O O O O O O O O O Hf Hf Hf O O Ag Ag O Be Ag O O Be O Ag O Ag Ag", "tags": "0001000011000001111000010111010011111001001001101011111011010011100111102112122122111112222121222111112112221121221212221112111222121122212121121111111111111", "positions_angstrom": [[8.595, 2.858, 5.093], [7.49, 2.323, 7.403], [4.572, 2.184, 7.687], [4.311, 6.262, 12.044], [8.938, 7.068, 8.344], [7.246, 3.088, 5.994], [4.482, 1.883, 6.098], [7.182, 4.684, 6.276], [7.837, 2.976, 11.335], [4.243, 0.197, 9.636], [0.291, 10.341, 7.757], [3.583, 8.041, 5.641], [9.866, 8.601, 6.051], [5.073, 6.066, 6.205], [10.054, 2.414, 5.695], [9.867, 4.813, 11.38], [4.145, 8.132, 10.138], [4.267, 1.825, 9.282], [2.931, 2.445, 9.811], [5.875, 2.416, 5.414], [7.478, 7.368, 6.243], [3.532, 6.531, 6.245], [8.811, 2.454, 8.325], [4.312, 7.917, 11.738], [6.568, 6.095, 6.78], [8.855, 3.829, 9.148], [0.83, 9.749, 12.352], [2.377, 2.433, 13.182], [2.935, 6.519, 7.766], [3.39, 5.032, 9.93], [10.207, 0.818, 5.357], [3.209, 9.513, 6.229], [3.62, 3.627, 12.52], [0.62, 8.948, 10.982], [1.946, 9.784, 14.703], [2.897, 0.913, 12.797], [9.058, 1.176, 9.274], [2.65, 5.409, 5.431], [6.499, 6.269, 8.401], [5.663, 2.311, 10.028], [4.184, 0.282, 5.853], [2.167, 3.931, 5.972], [0.958, 5.722, 9.432], [8.343, 9.506, 7.87], [10.048, 2.59, 7.305], [7.641, 6.861, 9.417], [5.876, 2.083, 12.69], [9.527, 10.202, 8.767], [7.687, 5.682, 10.556], [0.786, 3.398, 5.269], [3.329, 5.001, 11.558], [2.257, 9.938, 13.17], [9.845, 9.447, 10.139], [1.882, 9.232, 10.04], [0.585, 5.807, 11.0], [2.064, 4.099, 7.607], [3.373, 9.378, 9.405], [3.187, 8.709, 12.579], [1.741, 9.798, 5.633], [8.5, 4.273, 10.649], [8.673, 8.107, 7.075], [3.147, 9.31, 7.831], [0.241, 7.374, 11.36], [5.738, 8.511, 12.212], [7.11, 9.215, 11.593], [3.262, 2.797, 5.568], [2.335, 5.307, 8.677], [7.395, 8.22, 10.284], [6.971, 0.27, 11.11], [6.574, 1.86, 11.288], [8.1, 9.192, 12.859], [0.245, 10.005, 6.167], [4.023, 2.736, 22.84], [2.489, 2.665, 14.759], [8.836, 8.515, 18.256], [1.582, 2.735, 22.901], [6.991, 2.618, 15.584], [2.731, 4.485, 22.475], [9.231, 7.984, 20.886], [3.363, 7.824, 18.86], [0.142, 6.234, 21.376], [9.272, 9.74, 22.837], [4.44, 4.246, 17.761], [2.313, 5.966, 18.814], [1.949, 3.94, 17.13], [0.441, 9.892, 19.316], [6.12, 5.339, 15.511], [9.271, 2.739, 22.839], [6.83, 2.737, 22.894], [2.73, 0.985, 22.474], [6.511, 0.987, 21.076], [5.096, 3.04, 14.88], [7.977, 4.486, 22.468], [2.688, 3.968, 19.016], [1.581, 9.733, 22.9], [0.144, 2.736, 21.371], [9.234, 0.993, 20.883], [1.593, 5.923, 16.776], [1.886, 0.797, 18.946], [7.152, 6.375, 17.56], [0.97, 2.709, 12.524], [5.827, 9.703, 19.242], [2.73, 7.984, 22.477], [3.379, 2.114, 18.462], [7.951, 9.444, 14.948], [5.392, 6.237, 21.366], [6.506, 4.487, 21.077], [7.978, 7.986, 22.469], [10.221, 5.878, 16.109], [3.756, 2.676, 16.388], [3.983, 0.987, 20.889], [7.936, 7.308, 14.856], [6.83, 6.237, 22.892], [4.024, 9.739, 22.846], [6.966, 8.176, 18.419], [3.982, 7.991, 20.89], [5.041, 5.986, 16.968], [7.98, 0.987, 22.466], [1.259, 0.986, 21.085], [0.146, 9.734, 21.37], [5.12, 6.575, 19.224], [0.023, 9.15, 17.45], [9.699, 9.425, 15.668], [5.393, 2.736, 21.368], [7.659, 0.926, 14.952], [0.971, 2.718, 19.317], [8.006, 3.672, 17.059], [1.257, 4.487, 21.089], [1.583, 6.234, 22.907], [4.026, 6.237, 22.843], [3.276, 9.844, 18.726], [6.831, 9.738, 22.894], [6.702, 9.364, 16.689], [1.562, 7.894, 17.489], [9.228, 4.493, 20.884], [3.979, 4.491, 20.887], [9.272, 6.236, 22.848], [3.602, 0.619, 16.221], [1.259, 7.981, 21.088], [5.043, 10.368, 17.459], [5.392, 9.738, 21.371], [8.205, 5.581, 15.9], [3.305, 6.096, 15.9], [6.508, 7.988, 21.078], [9.876, 3.189, 17.939], [9.868, 3.38, 13.695], [5.743, 1.727, 17.057], [4.938, 2.983, 13.364], [6.274, 6.136, 13.448], [1.164, 0.411, 17.089], [8.102, 4.052, 14.526], [2.174, 0.136, 15.909], [1.82, 5.425, 11.961], [0.923, 1.922, 10.373], [4.618, 8.085, 17.322], [7.236, 4.171, 19.004], [9.551, 7.185, 13.374]]}, "structure_after_r2SCAN": {"cell_angstrom": [10.5, 10.5, 28.0], "elements": "O O O O O Si Si O O O O O O O Si O O Si O O O Si Si Si Si O O Si O O O Si O Si O O O O O O O Si O O O Si O Si O O Si Si O O Si O Si O O Si Si O O O Si O Si O O Si O Si O O O O Hf Hf O Hf Hf O O O O O O O O Hf O O Hf Hf O Hf O Hf Hf O O O Hf O Hf Hf O Hf O Hf O O O O Hf O Hf Hf O Hf O Hf O Hf O O O O O O O O O O O O O O O Hf Hf Hf O O Ag Ag O Be Ag O O Be O Ag O Ag Ag", "tags": "0001000011000001111000010111010011111001001001101011111011010011100111102112122122111112222121222111112112221121221212221112111222121122212121121111111111111", "positions_angstrom": [[8.595, 2.858, 5.093], [7.49, 2.323, 7.403], [4.572, 2.184, 7.687], [4.383, 6.252, 11.966], [8.938, 7.068, 8.344], [7.246, 3.088, 5.994], [4.482, 1.883, 6.098], [7.182, 4.684, 6.276], [7.856, 2.978, 11.285], [4.277, 0.196, 9.617], [0.291, 10.341, 7.757], [3.583, 8.041, 5.641], [9.866, 8.601, 6.051], [5.073, 6.066, 6.205], [10.054, 2.414, 5.695], [9.897, 4.81, 11.363], [4.196, 8.125, 10.08], [4.276, 1.821, 9.278], [2.929, 2.411, 9.819], [5.875, 2.416, 5.414], [7.478, 7.368, 6.243], [3.532, 6.531, 6.245], [8.811, 2.454, 8.325], [4.381, 7.883, 11.676], [6.568, 6.095, 6.78], [8.855, 3.85, 9.119], [0.872, 9.742, 12.33], [2.502, 2.382, 13.003], [2.935, 6.519, 7.766], [3.41, 5.009, 9.889], [10.207, 0.818, 5.357], [3.209, 9.513, 6.229], [3.712, 3.622, 12.41], [0.638, 8.931, 10.96], [2.087, 9.698, 14.597], [3.017, 0.848, 12.654], [9.068, 1.181, 9.276], [2.65, 5.409, 5.431], [6.499, 6.269, 8.401], [5.641, 2.357, 10.04], [4.184, 0.282, 5.853], [2.167, 3.931, 5.972], [0.969, 5.716, 9.44], [8.343, 9.506, 7.87], [10.048, 2.59, 7.305], [7.645, 6.863, 9.399], [5.942, 2.1, 12.696], [9.527, 10.202, 8.767], [7.707, 5.693, 10.563], [0.786, 3.398, 5.269], [3.378, 5.02, 11.514], [2.352, 9.909, 13.054], [9.859, 9.441, 10.126], [1.909, 9.24, 10.031], [0.611, 5.824, 11.016], [2.064, 4.099, 7.607], [3.399, 9.377, 9.397], [3.211, 8.635, 12.489], [1.741, 9.798, 5.633], [8.54, 4.277, 10.635], [8.673, 8.107, 7.075], [3.147, 9.31, 7.831], [0.289, 7.38, 11.352], [5.772, 8.552, 12.161], [7.13, 9.248, 11.507], [3.262, 2.797, 5.568], [2.335, 5.307, 8.677], [7.371, 8.232, 10.212], [6.954, 0.296, 11.02], [6.586, 1.876, 11.261], [8.194, 9.224, 12.686], [0.245, 10.005, 6.167], [4.349, 2.742, 22.603], [2.653, 2.602, 14.58], [9.007, 8.386, 18.018], [1.907, 2.742, 22.664], [7.165, 2.568, 15.292], [3.056, 4.491, 22.238], [9.557, 7.991, 20.649], [3.636, 7.819, 18.656], [0.468, 6.24, 21.139], [9.597, 9.746, 22.6], [4.66, 4.309, 17.449], [2.582, 6.005, 18.596], [2.167, 3.968, 16.933], [0.671, 9.9, 19.1], [6.281, 5.686, 14.968], [9.597, 2.745, 22.602], [7.155, 2.743, 22.656], [3.055, 0.991, 22.237], [6.836, 0.993, 20.838], [5.255, 3.244, 14.781], [8.302, 4.492, 22.231], [2.933, 4.008, 18.792], [1.907, 9.739, 22.662], [0.47, 2.743, 21.133], [9.559, 0.999, 20.646], [1.766, 5.932, 16.542], [2.101, 0.819, 18.689], [7.311, 6.3, 17.193], [1.098, 2.645, 12.348], [6.043, 9.659, 18.981], [3.056, 7.99, 22.239], [3.616, 2.15, 18.279], [8.152, 9.398, 14.74], [5.718, 6.243, 21.129], [6.832, 4.493, 20.84], [8.303, 7.992, 22.231], [10.446, 5.853, 15.751], [3.923, 2.676, 16.19], [4.309, 0.993, 20.652], [8.349, 7.339, 14.588], [7.156, 6.244, 22.655], [4.349, 9.745, 22.609], [7.105, 8.071, 18.147], [4.307, 7.997, 20.652], [5.196, 6.023, 16.501], [8.306, 0.993, 22.229], [1.584, 0.992, 20.848], [0.471, 9.74, 21.133], [5.463, 6.634, 18.988], [0.183, 9.14, 17.293], [9.912, 9.477, 15.488], [5.718, 2.743, 21.13], [7.863, 0.892, 14.703], [1.179, 2.743, 19.072], [8.178, 3.646, 16.734], [1.582, 4.494, 20.852], [1.909, 6.24, 22.67], [4.352, 6.243, 22.606], [3.473, 9.83, 18.493], [7.157, 9.744, 22.657], [6.877, 9.319, 16.432], [1.707, 7.88, 17.279], [9.554, 4.499, 20.647], [4.305, 4.497, 20.649], [9.597, 6.242, 22.611], [3.765, 0.601, 16.032], [1.584, 7.987, 20.85], [5.261, 10.356, 17.213], [5.718, 9.744, 21.134], [8.36, 5.589, 15.535], [3.394, 6.111, 15.556], [6.834, 7.994, 20.84], [9.979, 3.153, 17.765], [9.971, 3.186, 13.552], [5.932, 1.699, 16.793], [5.023, 3.099, 13.285], [6.978, 6.234, 12.881], [1.32, 0.439, 16.89], [8.169, 4.037, 14.212], [2.334, 0.128, 15.748], [1.872, 5.432, 11.948], [0.895, 1.888, 10.165], [4.806, 8.04, 17.046], [7.255, 4.224, 18.636], [10.811, 7.672, 14.112]]}, "run_times": ["melt and quench of 2 cells with the learned potential PET-MAD, 64 runs (157 atoms): 2,013 to 5,368 s each on 4 vCPUs (AMD EPYC, Intel Xeon).", "r²SCAN relaxation, 124 runs (157 atoms): 107 to 749 s each on 16 vCPUs (AMD EPYC, Intel Xeon).", "HSE06 single point, 4 runs (157 atoms): 592 to 692 s each on 16 vCPUs (AMD EPYC)."]}